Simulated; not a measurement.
{"series": "Core levels after adsorption of HfCp(NMe2)3 on the bare (110) faces of zinc-blende semiconductors", "what_changes": "the compound", "about": "These values are gathered from the members' own records, and the series may have further members that aren't given here. A pair of members is compared in the methods that have both. The methods disagree on it if two put it in opposite orders, each by more than any stated margin, and it's otherwise too close to tell if one is within that margin. Signs are counted likewise. A percentage is null where the mean size is within the margin. Agreement between methods doesn't show that they're right.", "quantities": [{"quantity": "Hf 4f7/2 binding energy from the clean face's vacuum level, in eV", "methods_and_checks": ["Plane-wave PAW DFT in VASP 6.6.1, as the difference of total energies with and without a core hole, corrected on a surface for the hole's periodic images. Each functional takes the same structure, which r²SCAN+rVV10 in our DFT code relaxed, mostly from a learned potential's proposal. Each element's binding energies are tied to one measured line, so the functionals' agreement on their size shows little, and it's their changes between members that test them. The runs have a frozen core, and on our test molecules r²SCAN's 2p shifts of Al, Si, P and S were on average 6 to 7% larger than all-electron PySCF's, by up to 0.6 eV, and some metals' were off by as large a share or more. A small shift whose initial- and final-state parts nearly cancel can be off by a larger one. A member with unlike atoms of an element gives the sort that its note names. Unless the quantity names an element, that atom can be of another element from one member to the next, as the one that binds comes first. Outside metals each face has its own zero, its vacuum level, so a change of binding energy between faces includes that of their potentials, and spectra wouldn't show it as it stands. Members can differ in their site and coverage, and their own records have the known errors."], "members": [{"member": "bare GaAs(110)", "note": "4f7/2 of Hf in HfCp(NMe2)3, bonded to 3 N and 5 C; its sort is unchecked against measurements", "r²SCAN": 21.07, "HSE06": 20.98, "PBEsol": 20.76}, {"member": "bare InP(110)", "note": "4f7/2 of Hf in HfCp(NMe2)3, bonded to 3 N and 5 C; its sort is unchecked against measurements", "r²SCAN": 21.12, "HSE06": 21.03, "PBEsol": 20.82}], "agreement": {"margin": 0.1, "all methods": {"on_each_member's_sign": {"agree": 2, "disagree": 0}, "on_each_pair's_order": {"agree": 0, "disagree": 0, "too_close_to_tell": 1}}, "HSE06 against r²SCAN": {"on_each_member's_sign": {"agree": 2, "disagree": 0}, "on_each_pair's_order": {"agree": 0, "disagree": 0, "too_close_to_tell": 1}, "mean_difference": -0.09, "mean_absolute_difference_as_percent_of_the_mean_size": 0.4, "mean_absolute_difference_in_changes_between_members_as_percent_of_their_mean_size": null}, "PBEsol against r²SCAN": {"on_each_member's_sign": {"agree": 2, "disagree": 0}, "on_each_pair's_order": {"agree": 0, "disagree": 0, "too_close_to_tell": 1}, "mean_difference": -0.305, "mean_absolute_difference_as_percent_of_the_mean_size": 1.4, "mean_absolute_difference_in_changes_between_members_as_percent_of_their_mean_size": null}}}, {"quantity": "shift from free HfCp(NMe2)3's Hf bonded to 3 N and 5 C, in eV", "methods_and_checks": ["Plane-wave PAW DFT in VASP 6.6.1, as the difference of total energies with and without a core hole, corrected on a surface for the hole's periodic images. Each functional takes the same structure, which r²SCAN+rVV10 in our DFT code relaxed, mostly from a learned potential's proposal. Each element's binding energies are tied to one measured line, so the functionals' agreement on their size shows little, and it's their changes between members that test them. The runs have a frozen core, and on our test molecules r²SCAN's 2p shifts of Al, Si, P and S were on average 6 to 7% larger than all-electron PySCF's, by up to 0.6 eV, and some metals' were off by as large a share or more. A small shift whose initial- and final-state parts nearly cancel can be off by a larger one. A member with unlike atoms of an element gives the sort that its note names. Unless the quantity names an element, that atom can be of another element from one member to the next, as the one that binds comes first. Outside metals each face has its own zero, its vacuum level, so a change of binding energy between faces includes that of their potentials, and spectra wouldn't show it as it stands. Members can differ in their site and coverage, and their own records have the known errors."], "members": [{"member": "bare GaAs(110)", "note": "4f7/2 of Hf in HfCp(NMe2)3, bonded to 3 N and 5 C; counted from free HfCp(NMe2)3's Hf bonded to 3 N and 5 C; its sort is unchecked against measurements", "r²SCAN": 0.63, "PBEsol": 0.59}, {"member": "bare InP(110)", "note": "4f7/2 of Hf in HfCp(NMe2)3, bonded to 3 N and 5 C; counted from free HfCp(NMe2)3's Hf bonded to 3 N and 5 C; its sort is unchecked against measurements", "r²SCAN": 0.67, "HSE06": 0.64, "PBEsol": 0.65}]}, {"quantity": "N 1s binding energy from the clean face's vacuum level, in eV", "methods_and_checks": ["Plane-wave PAW DFT in VASP 6.6.1, as the difference of total energies with and without a core hole, corrected on a surface for the hole's periodic images. Each functional takes the same structure, which r²SCAN+rVV10 in our DFT code relaxed, mostly from a learned potential's proposal. Each element's binding energies are tied to one measured line, so the functionals' agreement on their size shows little, and it's their changes between members that test them. The runs have a frozen core, and on our test molecules r²SCAN's 2p shifts of Al, Si, P and S were on average 6 to 7% larger than all-electron PySCF's, by up to 0.6 eV, and some metals' were off by as large a share or more. A small shift whose initial- and final-state parts nearly cancel can be off by a larger one. A member with unlike atoms of an element gives the sort that its note names. Unless the quantity names an element, that atom can be of another element from one member to the next, as the one that binds comes first. Outside metals each face has its own zero, its vacuum level, so a change of binding energy between faces includes that of their potentials, and spectra wouldn't show it as it stands. Members can differ in their site and coverage, and their own records have the known errors."], "members": [{"member": "bare GaAs(110)", "note": "1s of N in HfCp(NMe2)3, bonded to 2 C and Hf, and to Ga of the surface; its sort is unchecked against measurements", "r²SCAN": 403.47, "HSE06": 403.51, "PBEsol": 403.6}, {"member": "bare InP(110)", "note": "1s of N in HfCp(NMe2)3, bonded to 2 C and Hf, and to In of the surface; its sort is unchecked against measurements", "r²SCAN": 403.3, "HSE06": 403.35, "PBEsol": 403.44}], "agreement": {"margin": 0.1, "all methods": {"on_each_member's_sign": {"agree": 2, "disagree": 0}, "on_each_pair's_order": {"agree": 1, "disagree": 0}}, "HSE06 against r²SCAN": {"on_each_member's_sign": {"agree": 2, "disagree": 0}, "on_each_pair's_order": {"agree": 1, "disagree": 0}, "mean_difference": 0.045, "mean_absolute_difference_as_percent_of_the_mean_size": 0.0, "mean_absolute_difference_in_changes_between_members_as_percent_of_their_mean_size": 5.9}, "PBEsol against r²SCAN": {"on_each_member's_sign": {"agree": 2, "disagree": 0}, "on_each_pair's_order": {"agree": 1, "disagree": 0}, "mean_difference": 0.135, "mean_absolute_difference_as_percent_of_the_mean_size": 0.0, "mean_absolute_difference_in_changes_between_members_as_percent_of_their_mean_size": 5.9}}}, {"quantity": "shift from free HfCp(NMe2)3's N bonded to 2 C and Hf, in eV", "methods_and_checks": ["Plane-wave PAW DFT in VASP 6.6.1, as the difference of total energies with and without a core hole, corrected on a surface for the hole's periodic images. Each functional takes the same structure, which r²SCAN+rVV10 in our DFT code relaxed, mostly from a learned potential's proposal. Each element's binding energies are tied to one measured line, so the functionals' agreement on their size shows little, and it's their changes between members that test them. The runs have a frozen core, and on our test molecules r²SCAN's 2p shifts of Al, Si, P and S were on average 6 to 7% larger than all-electron PySCF's, by up to 0.6 eV, and some metals' were off by as large a share or more. A small shift whose initial- and final-state parts nearly cancel can be off by a larger one. A member with unlike atoms of an element gives the sort that its note names. Unless the quantity names an element, that atom can be of another element from one member to the next, as the one that binds comes first. Outside metals each face has its own zero, its vacuum level, so a change of binding energy between faces includes that of their potentials, and spectra wouldn't show it as it stands. Members can differ in their site and coverage, and their own records have the known errors."], "members": [{"member": "bare GaAs(110)", "note": "1s of N in HfCp(NMe2)3, bonded to 2 C and Hf, and to Ga of the surface; counted from free HfCp(NMe2)3's N bonded to 2 C and Hf (the mean of 3 such atoms, at 402.88 eV in r²SCAN, which lie from 402.71 to 402.98); its sort is unchecked against measurements", "HSE06": 0.64, "PBEsol": 0.52}, {"member": "bare InP(110)", "note": "1s of N in HfCp(NMe2)3, bonded to 2 C and Hf, and to In of the surface; counted from free HfCp(NMe2)3's N bonded to 2 C and Hf (the mean of 3 such atoms, at 402.88 eV in r²SCAN, which lie from 402.71 to 402.98); its sort is unchecked against measurements", "r²SCAN": 0.42, "HSE06": 0.47, "PBEsol": 0.36}]}, {"quantity": "C 1s binding energy from the clean face's vacuum level, in eV", "methods_and_checks": ["Plane-wave PAW DFT in VASP 6.6.1, as the difference of total energies with and without a core hole, corrected on a surface for the hole's periodic images. Each functional takes the same structure, which r²SCAN+rVV10 in our DFT code relaxed, mostly from a learned potential's proposal. Each element's binding energies are tied to one measured line, so the functionals' agreement on their size shows little, and it's their changes between members that test them. The runs have a frozen core, and on our test molecules r²SCAN's 2p shifts of Al, Si, P and S were on average 6 to 7% larger than all-electron PySCF's, by up to 0.6 eV, and some metals' were off by as large a share or more. A small shift whose initial- and final-state parts nearly cancel can be off by a larger one. A member with unlike atoms of an element gives the sort that its note names. Unless the quantity names an element, that atom can be of another element from one member to the next, as the one that binds comes first. Outside metals each face has its own zero, its vacuum level, so a change of binding energy between faces includes that of their potentials, and spectra wouldn't show it as it stands. Members can differ in their site and coverage, and their own records have the known errors."], "members": [{"member": "bare GaAs(110)", "note": "1s of C in HfCp(NMe2)3, bonded to 3 H and N; its sort is unchecked against measurements", "r²SCAN": 290.28, "HSE06": 290.27, "PBEsol": 290.2}, {"member": "bare InP(110)", "note": "1s of C in HfCp(NMe2)3, bonded to 3 H and N; its sort is unchecked against measurements", "r²SCAN": 291.15, "HSE06": 291.11, "PBEsol": 291.11}], "agreement": {"margin": 0.1, "all methods": {"on_each_member's_sign": {"agree": 2, "disagree": 0}, "on_each_pair's_order": {"agree": 1, "disagree": 0}}, "HSE06 against r²SCAN": {"on_each_member's_sign": {"agree": 2, "disagree": 0}, "on_each_pair's_order": {"agree": 1, "disagree": 0}, "mean_difference": -0.025, "mean_absolute_difference_as_percent_of_the_mean_size": 0.0, "mean_absolute_difference_in_changes_between_members_as_percent_of_their_mean_size": 3.4}, "PBEsol against r²SCAN": {"on_each_member's_sign": {"agree": 2, "disagree": 0}, "on_each_pair's_order": {"agree": 1, "disagree": 0}, "mean_difference": -0.06, "mean_absolute_difference_as_percent_of_the_mean_size": 0.0, "mean_absolute_difference_in_changes_between_members_as_percent_of_their_mean_size": 4.6}}}, {"quantity": "shift from free HfCp(NMe2)3's C bonded to 3 H and N, in eV", "methods_and_checks": ["Plane-wave PAW DFT in VASP 6.6.1, as the difference of total energies with and without a core hole, corrected on a surface for the hole's periodic images. Each functional takes the same structure, which r²SCAN+rVV10 in our DFT code relaxed, mostly from a learned potential's proposal. Each element's binding energies are tied to one measured line, so the functionals' agreement on their size shows little, and it's their changes between members that test them. The runs have a frozen core, and on our test molecules r²SCAN's 2p shifts of Al, Si, P and S were on average 6 to 7% larger than all-electron PySCF's, by up to 0.6 eV, and some metals' were off by as large a share or more. A small shift whose initial- and final-state parts nearly cancel can be off by a larger one. A member with unlike atoms of an element gives the sort that its note names. Unless the quantity names an element, that atom can be of another element from one member to the next, as the one that binds comes first. Outside metals each face has its own zero, its vacuum level, so a change of binding energy between faces includes that of their potentials, and spectra wouldn't show it as it stands. Members can differ in their site and coverage, and their own records have the known errors."], "members": [{"member": "bare GaAs(110)", "note": "1s of C in HfCp(NMe2)3, bonded to 3 H and N; counted from free HfCp(NMe2)3's C bonded to 3 H and N; its sort is unchecked against measurements", "r²SCAN": -0.47, "HSE06": -0.49, "PBEsol": -0.53}, {"member": "bare InP(110)", "note": "1s of C in HfCp(NMe2)3, bonded to 3 H and N; counted from free HfCp(NMe2)3's C bonded to 3 H and N; its sort is unchecked against measurements", "r²SCAN": 0.39, "HSE06": 0.35, "PBEsol": 0.38}], "agreement": {"margin": 0.1, "all methods": {"on_each_member's_sign": {"agree": 2, "disagree": 0}, "on_each_pair's_order": {"agree": 1, "disagree": 0}}, "HSE06 against r²SCAN": {"on_each_member's_sign": {"agree": 2, "disagree": 0}, "on_each_pair's_order": {"agree": 1, "disagree": 0}, "mean_difference": -0.03, "mean_absolute_difference_as_percent_of_the_mean_size": 7.0, "mean_absolute_difference_in_changes_between_members_as_percent_of_their_mean_size": 2.3}, "PBEsol against r²SCAN": {"on_each_member's_sign": {"agree": 2, "disagree": 0}, "on_each_pair's_order": {"agree": 1, "disagree": 0}, "mean_difference": -0.035, "mean_absolute_difference_as_percent_of_the_mean_size": 8.1, "mean_absolute_difference_in_changes_between_members_as_percent_of_their_mean_size": 5.8}}}, {"quantity": "shift from free HfCp(NMe2)3's C bonded to H, 2 C and Hf, in eV", "methods_and_checks": ["Plane-wave PAW DFT in VASP 6.6.1, as the difference of total energies with and without a core hole, corrected on a surface for the hole's periodic images. Each functional takes the same structure, which r²SCAN+rVV10 in our DFT code relaxed, mostly from a learned potential's proposal. Each element's binding energies are tied to one measured line, so the functionals' agreement on their size shows little, and it's their changes between members that test them. The runs have a frozen core, and on our test molecules r²SCAN's 2p shifts of Al, Si, P and S were on average 6 to 7% larger than all-electron PySCF's, by up to 0.6 eV, and some metals' were off by as large a share or more. A small shift whose initial- and final-state parts nearly cancel can be off by a larger one. A member with unlike atoms of an element gives the sort that its note names. Unless the quantity names an element, that atom can be of another element from one member to the next, as the one that binds comes first. Outside metals each face has its own zero, its vacuum level, so a change of binding energy between faces includes that of their potentials, and spectra wouldn't show it as it stands. Members can differ in their site and coverage, and their own records have the known errors."], "members": [{"member": "bare GaAs(110)", "note": "1s of C in HfCp(NMe2)3, bonded to H, 2 C and Hf; counted from free HfCp(NMe2)3's C bonded to H, 2 C and Hf; its sort is unchecked against measurements", "r²SCAN": -0.02, "HSE06": -0.07, "PBEsol": -0.05}, {"member": "bare InP(110)", "note": "1s of C in HfCp(NMe2)3, bonded to H, 2 C and Hf; counted from free HfCp(NMe2)3's C bonded to H, 2 C and Hf; its sort is unchecked against measurements", "r²SCAN": 0.18, "HSE06": 0.15, "PBEsol": 0.16}], "agreement": {"margin": 0.1, "all methods": {"on_each_member's_sign": {"agree": 1, "disagree": 0, "too_close_to_tell": 1}, "on_each_pair's_order": {"agree": 1, "disagree": 0}}, "HSE06 against r²SCAN": {"on_each_member's_sign": {"agree": 1, "disagree": 0, "too_close_to_tell": 1}, "on_each_pair's_order": {"agree": 1, "disagree": 0}, "mean_difference": -0.04, "mean_absolute_difference_as_percent_of_the_mean_size": null, "mean_absolute_difference_in_changes_between_members_as_percent_of_their_mean_size": 10.0}, "PBEsol against r²SCAN": {"on_each_member's_sign": {"agree": 1, "disagree": 0, "too_close_to_tell": 1}, "on_each_pair's_order": {"agree": 1, "disagree": 0}, "mean_difference": -0.025, "mean_absolute_difference_as_percent_of_the_mean_size": null, "mean_absolute_difference_in_changes_between_members_as_percent_of_their_mean_size": 5.0}}}, {"quantity": "shift from the substrate's own line, of a surface atom that the species has changed, in eV", "methods_and_checks": ["Plane-wave PAW DFT in VASP 6.6.1, as the difference of total energies with and without a core hole, corrected on a surface for the hole's periodic images. Each functional takes the same structure, which r²SCAN+rVV10 in our DFT code relaxed, mostly from a learned potential's proposal. Each element's binding energies are tied to one measured line, so the functionals' agreement on their size shows little, and it's their changes between members that test them. The runs have a frozen core, and on our test molecules r²SCAN's 2p shifts of Al, Si, P and S were on average 6 to 7% larger than all-electron PySCF's, by up to 0.6 eV, and some metals' were off by as large a share or more. A small shift whose initial- and final-state parts nearly cancel can be off by a larger one. A member with unlike atoms of an element gives the sort that its note names. Unless the quantity names an element, that atom can be of another element from one member to the next, as the one that binds comes first. Outside metals each face has its own zero, its vacuum level, so a change of binding energy between faces includes that of their potentials, and spectra wouldn't show it as it stands. Members can differ in their site and coverage, and their own records have the known errors."], "members": [{"member": "bare GaAs(110)", "note": "2p3/2 of surface Ga bonded to 3 As, and to N of the species; its sort is unchecked against measurements", "r²SCAN": -0.11, "HSE06": -0.09, "PBEsol": -0.11}, {"member": "bare InP(110)", "note": "3d5/2 of surface In bonded to 3 P, and to N of the species; its sort is unchecked against measurements", "r²SCAN": -0.1, "HSE06": -0.08, "PBEsol": -0.11}], "agreement": {"margin": 0.1, "all methods": {"on_each_member's_sign": {"agree": 0, "disagree": 0, "too_close_to_tell": 2}, "on_each_pair's_order": {"agree": 0, "disagree": 0, "too_close_to_tell": 1}}, "HSE06 against r²SCAN": {"on_each_member's_sign": {"agree": 0, "disagree": 0, "too_close_to_tell": 2}, "on_each_pair's_order": {"agree": 0, "disagree": 0, "too_close_to_tell": 1}, "mean_difference": 0.02, "mean_absolute_difference_as_percent_of_the_mean_size": 19.0, "mean_absolute_difference_in_changes_between_members_as_percent_of_their_mean_size": null}, "PBEsol against r²SCAN": {"on_each_member's_sign": {"agree": 1, "disagree": 0, "too_close_to_tell": 1}, "on_each_pair's_order": {"agree": 0, "disagree": 0, "too_close_to_tell": 1}, "mean_difference": -0.005, "mean_absolute_difference_as_percent_of_the_mean_size": 4.8, "mean_absolute_difference_in_changes_between_members_as_percent_of_their_mean_size": null}}}]}